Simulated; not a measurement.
{"material": "amorphous SiO₂/largely crystalline HfO₂ with an oxide layer of 75% Th and 25% Mo", "family": "dipole layers between amorphous silica and largely crystalline hafnia", "design": {"dopant": "Mo", "codopant": "Th", "share": 75}, "added_cations_1e14_per_cm2": {"Mo": 1.81, "Th": 5.44}, "method": "Learned potentials made this structure. NEP89 quenched the two films, and PET-MAD relaxed them, and then, with every mass set to 25 u, melted the middle of the stack at 5000 K, held it at 3200 K for 4.5 ps, cooled it to 1400 K in 9 ps and then to 100 K, and relaxed it. r²SCAN at 500 eV (PAW, Γ point, dipole correction) then relaxed it for up to 12 steps, towards 0.12 eV/Å. Atoms tagged 0 stayed where the potentials put them, and those tagged 2 moved as one body. The undoped stacks' and crystalline oxides' values were calculated beforehand in the DFT code, with the same PAW files. A threshold shift is the vacuum step of a blank, which is the same stack with a layer of HfO₂, less this stack's.", "check_against_measurements": "This method missed its check: for six elements, differences between mean shifts were 0.32 V off, where 0.25 was allowed and predicting no change gives 0.44. That supports a large change's direction, and not its size. The other quantities are unchecked. No measured shift was compared for Mo. No measured shift was compared for Th.", "limits": "There is no silicon channel, gate metal or fixed charge, and the layer was put at the interface by hand. The potentials have no explicit long-range electrostatics. PET-MAD's energies favour large dipoles more than r²SCAN's do, so it probably exaggerates differences between layers. The slab's free faces can set its gap. The melt's height is fixed by an assumed volume for each oxide, which the added thickness mostly repeats.", "note": "This is one small glass. Its step scatters from glass to glass by 0.6 to 1.2 V, depending on the layer, so only the mean of many is a prediction. A state's shares are as the DFT code divides it among the atoms, and another division would give other shares.", "zero_of_the_shifts": "The blank only adds HfO₂ to HfO₂, which should shift nothing, yet its vacuum step lies 0.26 ± 0.05 V from that of the stack with no layer, for an unknown cause. So the zero of these shifts is unsure by about that much, and those from the blank were mostly more negative than the measured ones.", "threshold_shift_of_all_cells_V": {"mean": -0.302, "standard_error": 0.068, "cells": 125, "mean_from_the_stack_with_no_layer": -0.033}, "r2SCAN": {"vacuum_step_hafnia_less_silica_eV": -2.147, "slab_gap_eV": 1.529, "highest_filled_state_shares": {"Si": 0.01, "O": 0.93, "Hf": 0.01, "Mo": 0.0, "Th": 0.05}, "lowest_empty_state_shares": {"Si": 0.0, "O": 0.34, "Hf": 0.04, "Mo": 0.61, "Th": 0.01}, "threshold_shift_V": 0.235, "largest_force_left_eV_per_angstrom": 0.083, "dopants": {"Mo": {"effective_coordination_number": 4.3, "oxygen_bond_angstrom": 1.823, "share_of_its_oxygens_on_Si": 0.2, "share_of_its_oxygens_on_Hf": 0.5}, "Th": {"effective_coordination_number": 5.86, "oxygen_bond_angstrom": 2.361, "share_of_its_oxygens_on_Si": 0.38, "share_of_its_oxygens_on_Hf": 0.52}}, "Si_O_Si_bridges": 41, "oxygens_on_one_Si": 14, "O_O_bonds": 0}, "structure_from_the_learned_potentials": {"cell_angstrom": [10.5, 10.5, 30.0], "elements": "Si Si O O O O Si Si O Si Si Si O O Si O O O O O Si Si Si O Si Si O O Si Si O Si O O O O O Si Si O O O O O O O O O O O Si O Si O O O Si O O O Si O O O O O O O O Si Si O O O O O O O O Hf Hf O Hf Hf O O Hf O O Hf Hf O O O Hf O O O O O O O Hf O O Hf Hf Hf Hf O O Hf Hf O O O Hf Hf O O O O O O Hf O O Hf Hf O O O O Hf O O Hf O O O Hf O Hf O Mo Th Th O Th O O Th O O Th O O Mo O O O Th O O O O O O O O", "tags": "01010001011101111101010101100000111011110001101110110101101000011001101012222211222222211221121212121111111222211221222111212212121221111122111111111111111111111111111111", "positions_angstrom": [[0.085, 1.847, 6.265], [0.981, 8.081, 9.283], [5.733, 1.923, 8.927], [1.621, 2.717, 11.196], [9.48, 2.924, 5.633], [9.494, 8.159, 6.204], [8.336, 3.964, 6.26], [1.956, 9.022, 12.109], [6.788, 7.422, 5.975], [3.144, 3.239, 11.214], [6.927, 1.944, 10.027], [4.736, 9.528, 16.162], [6.843, 3.628, 5.686], [4.303, 7.042, 11.762], [4.65, 8.464, 11.147], [3.212, 4.717, 11.938], [10.169, 4.22, 14.597], [9.951, 8.48, 13.577], [8.656, 5.58, 6.156], [8.307, 4.495, 19.163], [0.212, 9.227, 6.556], [0.211, 3.498, 11.352], [4.4, 2.756, 8.532], [6.623, 0.956, 11.224], [8.275, 7.118, 6.636], [8.733, 7.071, 9.786], [1.139, 8.831, 10.707], [4.267, 8.167, 5.193], [3.259, 9.254, 5.944], [3.869, 7.798, 8.312], [1.657, 8.867, 5.832], [5.261, 3.991, 5.947], [8.136, 2.528, 14.448], [0.468, 4.969, 11.934], [3.454, 9.464, 11.582], [4.216, 2.88, 5.322], [5.99, 9.048, 11.767], [6.517, 10.439, 12.455], [9.088, 3.492, 13.6], [3.635, 3.478, 9.713], [1.594, 2.156, 5.716], [10.28, 0.24, 6.069], [2.362, 7.375, 8.74], [4.806, 8.175, 9.565], [1.954, 7.663, 12.981], [8.092, 7.309, 8.257], [8.349, 1.57, 9.331], [1.545, 10.246, 13.093], [7.084, 3.424, 10.629], [3.715, 9.208, 7.514], [7.329, 4.756, 11.469], [8.681, 8.132, 11.067], [5.203, 6.975, 5.872], [8.274, 4.627, 12.765], [8.313, 3.641, 7.841], [8.024, 9.989, 12.899], [8.628, 8.502, 12.664], [0.012, 2.103, 7.866], [10.326, 6.942, 9.45], [4.516, 6.73, 7.312], [3.172, 1.799, 5.992], [5.078, 5.465, 5.247], [3.427, 1.845, 7.604], [4.025, 2.193, 12.004], [9.968, 3.596, 9.925], [3.462, 0.288, 5.436], [4.916, 3.97, 7.559], [3.576, 10.072, 15.234], [7.587, 7.414, 13.465], [9.313, 2.744, 8.734], [4.458, 5.646, 12.488], [0.502, 9.185, 8.174], [7.86, 2.492, 20.916], [4.291, 4.248, 22.994], [1.815, 2.492, 24.752], [4.624, 5.997, 24.806], [9.873, 2.49, 24.806], [1.815, 5.995, 24.752], [9.025, 2.606, 17.22], [2.391, 7.448, 17.315], [3.181, 9.494, 23.279], [7.064, 9.496, 24.75], [5.769, 7.743, 24.38], [0.517, 4.24, 24.381], [4.291, 0.745, 22.995], [1.763, 7.745, 22.793], [0.516, 7.741, 24.38], [8.689, 7.444, 19.113], [1.141, 8.852, 16.434], [0.519, 0.741, 24.382], [8.432, 9.493, 23.278], [8.172, 0.66, 18.996], [5.174, 3.948, 20.071], [9.543, 0.742, 22.994], [3.99, 2.55, 18.949], [7.014, 7.741, 22.793], [2.995, 9.592, 21.141], [1.815, 9.493, 24.752], [3.159, 7.727, 19.416], [7.065, 5.996, 24.753], [0.227, 2.439, 20.854], [0.546, 9.418, 20.303], [6.986, 4.44, 20.692], [9.382, 10.257, 16.138], [2.373, 3.583, 14.629], [1.535, 7.682, 20.645], [1.456, 4.114, 20.683], [3.18, 5.997, 23.279], [5.766, 0.744, 24.381], [4.623, 9.494, 24.806], [7.061, 2.493, 24.75], [4.142, 9.701, 19.46], [0.38, 9.836, 14.856], [9.874, 5.991, 24.804], [1.764, 4.244, 22.796], [0.795, 7.335, 18.588], [8.43, 2.491, 23.28], [8.431, 5.992, 23.278], [4.621, 2.497, 24.807], [8.27, 9.507, 21.197], [2.83, 2.454, 21.052], [1.078, 1.204, 15.21], [9.541, 4.24, 22.995], [5.238, 1.029, 19.787], [3.181, 2.496, 23.278], [7.013, 0.743, 22.794], [5.978, 6.327, 20.25], [5.766, 4.245, 24.382], [9.314, 2.442, 19.205], [7.011, 4.245, 22.796], [8.248, 5.974, 21.27], [1.764, 0.746, 22.794], [9.542, 7.743, 22.992], [7.387, 7.736, 20.666], [5.432, 8.193, 15.432], [5.886, 10.482, 16.723], [6.997, 0.531, 20.591], [6.55, 5.54, 15.561], [4.292, 7.746, 22.992], [9.873, 9.491, 24.805], [1.489, 0.791, 20.559], [2.896, 5.962, 21.208], [4.167, 5.783, 19.606], [8.075, 7.729, 16.301], [9.745, 5.797, 18.818], [3.411, 1.354, 13.94], [4.139, 4.424, 16.001], [5.663, 0.439, 13.694], [9.86, 9.514, 18.119], [7.924, 5.819, 10.404], [4.08, 5.746, 14.044], [6.902, 1.869, 16.117], [0.282, 1.044, 18.727], [2.862, 0.724, 19.041], [1.51, 5.654, 13.74], [0.377, 5.946, 20.577], [0.26, 4.046, 18.869], [6.935, 7.186, 15.174], [5.47, 3.0, 17.589], [5.045, 2.664, 14.987], [9.856, 2.632, 12.438], [0.711, 3.004, 16.359], [9.813, 5.747, 17.144], [4.1, 6.147, 17.642], [3.948, 8.95, 17.487], [2.016, 5.98, 16.037], [2.822, 2.84, 17.213], [5.898, 5.106, 12.111], [2.828, 4.299, 19.239], [5.983, 9.139, 20.105]]}, "structure_after_r2SCAN": {"cell_angstrom": [10.5, 10.5, 30.0], "elements": "Si Si O O O O Si Si O Si Si Si O O Si O O O O O Si Si Si O Si Si O O Si Si O Si O O O O O Si Si O O O O O O O O O O O Si O Si O O O Si O O O Si O O O O O O O O Si Si O O O O O O O O Hf Hf O Hf Hf O O Hf O O Hf Hf O O O Hf O O O O O O O Hf O O Hf Hf Hf Hf O O Hf Hf O O O Hf Hf O O O O O O Hf O O Hf Hf O O O O Hf O O Hf O O O Hf O Hf O Mo Th Th O Th O O Th O O Th O O Mo O O O Th O O O O O O O O", "tags": "01010001011101111101010101100000111011110001101110110101101000011001101012222211222222211221121212121111111222211221222111212212121221111122111111111111111111111111111111", "positions_angstrom": [[0.085, 1.847, 6.265], [0.968, 8.047, 9.253], [5.733, 1.923, 8.927], [1.604, 2.707, 11.178], [9.48, 2.924, 5.633], [9.494, 8.159, 6.204], [8.336, 3.964, 6.26], [1.935, 8.985, 12.091], [6.788, 7.422, 5.975], [3.132, 3.211, 11.187], [6.916, 1.904, 10.04], [4.528, 9.296, 16.036], [6.843, 3.628, 5.686], [4.173, 7.041, 11.755], [4.616, 8.449, 11.157], [3.189, 4.687, 11.91], [10.125, 4.12, 14.487], [9.928, 8.293, 13.53], [8.656, 5.58, 6.156], [8.107, 4.156, 19.005], [0.212, 9.227, 6.556], [0.197, 3.497, 11.287], [4.4, 2.756, 8.532], [6.604, 0.872, 11.21], [8.275, 7.118, 6.636], [8.736, 7.008, 9.748], [1.135, 8.728, 10.708], [4.267, 8.167, 5.193], [3.259, 9.254, 5.944], [3.869, 7.798, 8.312], [1.657, 8.867, 5.832], [5.261, 3.991, 5.947], [8.056, 2.453, 14.292], [0.436, 4.97, 11.874], [3.438, 9.475, 11.612], [4.216, 2.88, 5.322], [5.965, 8.975, 11.814], [6.554, 10.363, 12.45], [9.015, 3.438, 13.489], [3.628, 3.49, 9.701], [1.594, 2.156, 5.716], [10.28, 0.24, 6.069], [2.362, 7.375, 8.74], [4.793, 8.175, 9.58], [1.939, 7.73, 13.117], [8.092, 7.309, 8.257], [8.358, 1.579, 9.363], [1.421, 10.257, 12.958], [7.028, 3.366, 10.687], [3.715, 9.208, 7.514], [7.287, 4.746, 11.428], [8.654, 8.049, 11.034], [5.203, 6.975, 5.872], [8.217, 4.634, 12.74], [8.313, 3.641, 7.841], [8.068, 9.899, 12.851], [8.608, 8.389, 12.626], [0.012, 2.103, 7.866], [10.328, 6.892, 9.407], [4.516, 6.73, 7.312], [3.172, 1.799, 5.992], [5.078, 5.465, 5.247], [3.427, 1.845, 7.604], [4.004, 2.141, 11.96], [9.983, 3.648, 9.866], [3.462, 0.288, 5.436], [4.916, 3.97, 7.559], [3.407, 9.834, 15.05], [7.546, 7.334, 13.443], [9.313, 2.744, 8.734], [4.413, 5.64, 12.452], [0.502, 9.185, 8.174], [7.616, 2.127, 20.747], [3.981, 3.882, 22.834], [1.505, 2.126, 24.592], [4.314, 5.631, 24.646], [9.564, 2.124, 24.647], [1.505, 5.629, 24.593], [8.889, 2.294, 17.044], [2.203, 7.126, 17.224], [2.871, 9.128, 23.119], [6.754, 9.13, 24.591], [5.459, 7.377, 24.221], [0.207, 3.873, 24.222], [3.981, 0.379, 22.835], [1.453, 7.379, 22.634], [0.206, 7.375, 24.221], [8.463, 7.02, 18.98], [1.011, 8.568, 16.371], [0.21, 0.374, 24.222], [8.122, 9.127, 23.119], [7.963, 0.296, 18.814], [4.928, 3.59, 19.948], [9.234, 0.376, 22.834], [3.862, 2.214, 18.714], [6.704, 7.375, 22.634], [2.729, 9.246, 20.978], [1.505, 9.126, 24.592], [2.922, 7.392, 19.284], [6.755, 5.63, 24.594], [-0.022, 2.105, 20.666], [0.296, 9.061, 20.101], [6.747, 4.059, 20.53], [9.343, 10.031, 15.924], [2.341, 3.43, 14.464], [1.28, 7.348, 20.483], [1.237, 3.747, 20.52], [2.87, 5.63, 23.12], [5.456, 0.377, 24.222], [4.313, 9.127, 24.646], [6.751, 2.126, 24.591], [3.907, 9.374, 19.304], [0.435, 9.641, 14.752], [9.564, 5.625, 24.644], [1.454, 3.878, 22.636], [0.571, 6.936, 18.444], [8.12, 2.124, 23.12], [8.121, 5.625, 23.119], [4.311, 2.131, 24.647], [8.007, 9.131, 21.042], [2.559, 2.095, 20.937], [1.034, 1.033, 15.149], [9.231, 3.873, 22.835], [5.019, 0.671, 19.635], [2.871, 2.13, 23.119], [6.703, 0.377, 22.635], [5.745, 5.948, 20.091], [5.456, 3.879, 24.223], [9.099, 2.066, 18.997], [6.701, 3.879, 22.636], [7.973, 5.604, 21.127], [1.454, 0.38, 22.634], [9.232, 7.376, 22.832], [7.116, 7.368, 20.519], [5.321, 8.006, 15.323], [5.623, 10.277, 16.656], [6.776, 0.17, 20.407], [6.532, 5.404, 15.495], [3.982, 7.379, 22.833], [9.564, 9.125, 24.646], [1.251, 0.45, 20.368], [2.612, 5.604, 21.054], [3.924, 5.424, 19.49], [7.956, 7.668, 16.299], [9.512, 5.442, 18.687], [3.289, 1.242, 13.837], [4.111, 4.217, 15.87], [5.772, 0.338, 13.761], [9.636, 9.182, 17.883], [7.923, 5.742, 10.334], [4.049, 5.694, 14.018], [6.798, 1.545, 15.834], [0.069, 0.684, 18.572], [2.653, 0.405, 18.871], [1.463, 5.596, 13.673], [0.103, 5.587, 20.417], [0.068, 3.74, 18.687], [6.864, 7.062, 15.125], [5.376, 2.712, 17.456], [4.981, 2.509, 14.842], [9.794, 2.619, 12.314], [0.607, 2.867, 16.213], [9.584, 5.413, 17.003], [3.943, 5.844, 17.554], [3.736, 8.642, 17.328], [1.84, 5.652, 15.975], [2.751, 2.582, 16.991], [5.86, 5.168, 12.038], [2.616, 3.924, 19.087], [5.745, 8.78, 19.929]]}, "run_times": ["melt and quench of 2 cells with the learned potential PET-MAD, 64 runs (170 atoms): 2,316 to 6,025 s each on 4 vCPUs (AMD EPYC, Intel Xeon).", "r²SCAN relaxation, 127 runs (170 atoms): 137 to 1,621 s each on 16 vCPUs (AMD EPYC, Intel Xeon).", "HSE06 single point, 4 runs (170 atoms): 528 to 2,302 s each on 16 vCPUs (AMD EPYC, Intel Xeon)."]}